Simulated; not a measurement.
{"formula": "C22H20F4I2N4O2", "space_group": "P-1", "property": "electric field gradients and quadrupole couplings", "method": {"name": "r²SCAN+rVV10", "program": "dft", "known_error": "In our tests on 74 crystals, 83 quadrupole couplings of various elements lay typically 10% from the measured ones, and within 25% four times in five, though small ones can be far off."}, "notes": ["The gradients are for atoms at rest. Vzz is the tensor's principal value of largest size. A coupling is the size of eQVzz/h, for the isotope's tabulated quadrupole moment Q (Stone, IAEA, INDC(NDS)-0833, 2021). A site's number counts its element's sites in the structure's order.", "Spin–orbit coupling is left out, which can move the gradients at and beside I. In our tests it moved some heavy elements' by next to nothing, and Bi's in Bi₂Se₃ by over half.", "Our tests had no ²H, and no ¹⁴N in a molecule. Where water or a CH₃, NH₃ or NH₄ group turns, a measured coupling is an average, and can be far smaller.", "The remaining notes are on the crystal's structure and ground state.", "In a crystal of molecules, the gap in r²SCAN+rVV10 was typically 35 to 45% narrower than by G₀W₀ in our tests."], "values": {"sites": {"C1": {"Vzz_1e21_V_per_m2": 4.01, "asymmetry": 0.58}, "C2": {"Vzz_1e21_V_per_m2": 2.87, "asymmetry": 0.08}, "C3": {"Vzz_1e21_V_per_m2": 2.89, "asymmetry": 0.05}, "C4": {"Vzz_1e21_V_per_m2": 3.02, "asymmetry": 0.66}, "C5": {"Vzz_1e21_V_per_m2": 3.58, "asymmetry": 0.29}, "C6": {"Vzz_1e21_V_per_m2": 2.96, "asymmetry": 0.62}, "C7": {"Vzz_1e21_V_per_m2": -1.4, "asymmetry": 0.13}, "C8": {"Vzz_1e21_V_per_m2": 4.13, "asymmetry": 0.55}, "C9": {"Vzz_1e21_V_per_m2": 0.85, "asymmetry": 0.59}, "C10": {"Vzz_1e21_V_per_m2": 2.81, "asymmetry": 0.44}, "C11": {"Vzz_1e21_V_per_m2": 3.65, "asymmetry": 0.44}, "H1": {"Vzz_1e21_V_per_m2": 2.82, "asymmetry": 0.06, "isotope": "2H", "quadrupole_coupling_size_MHz": 0.195, "highest_NQR_line_MHz": 0.149}, "H2": {"Vzz_1e21_V_per_m2": 3.17, "asymmetry": 0.21, "isotope": "2H", "quadrupole_coupling_size_MHz": 0.219, "highest_NQR_line_MHz": 0.176}, "H3": {"Vzz_1e21_V_per_m2": 2.72, "asymmetry": 0.04, "isotope": "2H", "quadrupole_coupling_size_MHz": 0.188, "highest_NQR_line_MHz": 0.143}, "H4": {"Vzz_1e21_V_per_m2": 2.77, "asymmetry": 0.07, "isotope": "2H", "quadrupole_coupling_size_MHz": 0.191, "highest_NQR_line_MHz": 0.147}, "H5": {"Vzz_1e21_V_per_m2": 2.85, "asymmetry": 0.06, "isotope": "2H", "quadrupole_coupling_size_MHz": 0.197, "highest_NQR_line_MHz": 0.151}, "H6": {"Vzz_1e21_V_per_m2": 2.82, "asymmetry": 0.08, "isotope": "2H", "quadrupole_coupling_size_MHz": 0.195, "highest_NQR_line_MHz": 0.15}, "H7": {"Vzz_1e21_V_per_m2": 2.57, "asymmetry": 0.05, "isotope": "2H", "quadrupole_coupling_size_MHz": 0.178, "highest_NQR_line_MHz": 0.136}, "H8": {"Vzz_1e21_V_per_m2": 2.84, "asymmetry": 0.02, "isotope": "2H", "quadrupole_coupling_size_MHz": 0.197, "highest_NQR_line_MHz": 0.148}, "H9": {"Vzz_1e21_V_per_m2": 2.78, "asymmetry": 0.02, "isotope": "2H", "quadrupole_coupling_size_MHz": 0.192, "highest_NQR_line_MHz": 0.145}, "H10": {"Vzz_1e21_V_per_m2": 2.66, "asymmetry": 0.05, "isotope": "2H", "quadrupole_coupling_size_MHz": 0.184, "highest_NQR_line_MHz": 0.14}, "O": {"Vzz_1e21_V_per_m2": -14.0, "asymmetry": 0.42, "isotope": "17O", "quadrupole_coupling_size_MHz": 8.68, "highest_NQR_line_MHz": 2.52}, "N1": {"Vzz_1e21_V_per_m2": -8.21, "asymmetry": 0.26, "isotope": "14N", "quadrupole_coupling_size_MHz": 4.06, "highest_NQR_line_MHz": 3.31}, "N2": {"Vzz_1e21_V_per_m2": -7.64, "asymmetry": 0.34, "isotope": "14N", "quadrupole_coupling_size_MHz": 3.78, "highest_NQR_line_MHz": 3.15}, "I": {"Vzz_1e21_V_per_m2": 133, "asymmetry": 0.07, "Vzz_axis": "towards a neighbouring C", "isotope": "127I", "quadrupole_coupling_size_MHz": 2219, "highest_NQR_line_MHz": 665}, "F1": {"Vzz_1e21_V_per_m2": 28.1, "asymmetry": 0.17}, "F2": {"Vzz_1e21_V_per_m2": 28.2, "asymmetry": 0.15}}}, "structure": {"cell": {"a": 4.834, "b": 9.37, "c": 12.898, "alpha": 104.84, "beta": 98.61, "gamma": 90.89}, "sites": [["C", "2i", 0.0045, 0.0158, 0.1086], ["C", "2i", 0.022, 0.3391, 0.6548], ["C", "2i", 0.0798, 0.5662, 0.7935], ["C", "2i", 0.096, 0.496, 0.1523], ["C", "2i", 0.1392, 0.4831, 0.694], ["C", "2i", 0.1535, 0.7135, 0.2858], ["C", "2i", 0.1867, 0.0883, 0.9638], ["C", "2i", 0.188, 0.1013, 0.0733], ["C", "2i", 0.2695, 0.9319, 0.5901], ["C", "2i", 0.3208, 0.5464, 0.6301], ["C", "2i", 0.3968, 0.7884, 0.5968], ["H", "2i", 0.0683, 0.2694, 0.579], ["H", "2i", 0.023, 0.7115, 0.622], ["H", "2i", 0.0441, 0.9271, 0.5896], ["H", "2i", 0.1463, 0.434, 0.0746], ["H", "2i", 0.1687, 0.6781, 0.8285], ["H", "2i", 0.2487, 0.8252, 0.3144], ["H", "2i", 0.3184, 0.469, 0.5503], ["H", "2i", 0.3157, 0.9607, 0.5176], ["H", "2i", 0.3659, 1.0186, 0.6611], ["H", "2i", 0.4615, 0.4379, 0.3287], ["O", "2i", 0.3585, 0.2357, 0.4173], ["N", "2i", 0.2144, 0.6327, 0.1916], ["N", "2i", 0.2282, 0.6898, 0.6201], ["I", "2i", 0.4502, 0.223, 0.9066], ["F", "2i", 0.025, 0.032, 0.2157], ["F", "2i", 0.3754, 0.1941, 0.1487]], "relaxed_in": "r²SCAN+rVV10", "starting_structure": "a measured one from the Crystallography Open Database"}, "ground_state": {"method": "r²SCAN+rVV10", "program": "dft", "energy_above_hull_meV_per_atom": 310, "magnetic_order": "none"}, "notes_on_the_results": {"notes": ["By Löwdin's projections, I's p orbital along the axis of Vzz holds 0.98 electrons, and the two across it 1.94 each on average. These counts move charge from anions to cations, so they compare only between sites with like neighbours, and to about 0.03 electron. In our tests such counts followed large changes of a gradient, but not always those of about 10%.", "The remaining notes are on the crystal's structure and ground state.", "Its volume ends 5% smaller than in the measured structure from which it began. The calculation leaves out thermal and zero-point expansion."]}, "run_times": {"this_property": ["r²SCAN+rVV10 single point with electric field gradients (54 atoms, 84 k-points): 33 s on 16 vCPUs (Intel Xeon).", "r²SCAN+rVV10 single point (54 atoms, 84 k-points): 46 s on 16 vCPUs (Intel Xeon).", "Together these used 21 vCPU-minutes."]}}